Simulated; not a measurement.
{"formula": "Mg5Te4Se", "space_group": "P3m1", "property": "spontaneous polarisation and its reversal", "method": {"name": "r²SCAN+rVV10, by the Berry phase along a path from a relaxed non-polar structure, at 0 K", "program": "The DFT code, with our own scripts for that structure, the path, the branch and the barrier", "known_error": "In our tests on 22 ferroelectric phases, the polarisation at 0 K was typically 28% from the one measured at finite temperature and usually too high, by half or more in all five with barriers under 5 meV per atom. At worst it was 6.6 times the measured one in SrBi₂Ta₂O₉ and 3.5 times in Sn₂P₂S₆, or 1.9 and 2.3 times other published values, which we took up only after seeing those misses. No measurement tests the barrier or the field."}, "notes": ["The polarisation is the change from the reference, a non-polar structure halfway to the reversed crystal, on the one branch that the Berry phase follows over 6 points of a path from there to the crystal, which are interpolated and not relaxed. It is the charge that this route carries, and one that moves other atoms, or turns whole molecules, can give another size or the opposite sign.", "The reference was relaxed with its symmetry held, and is given with its own axes, origin and order of sites.", "The shifts of the crystal's sites run from the reference to the crystal, and are measured from the mean of the Se atoms.", "The ideal field comes from the path's steepest slope of the energy against the polarisation, with the whole crystal turning over at once. Real crystals switch at far lower fields, by moving the walls between domains, if they don't break down first.", "Of three far references that were found, DFT was given only the one that a learned potential, PET-OMat, chose after relaxing each itself. No value here is the potential's.", "Beside a near reference, a far one is taken for the top of the polar well only where a firm path with a low barrier leads to it.", "The values leave out spin–orbit coupling.", "The remaining notes are on the crystal's structure and ground state.", "The gap in r²SCAN+rVV10 is typically 20 to 30% too narrow, by our tests.", "With spin–orbit coupling a gap in r²SCAN+rVV10 is usually too narrow, so it needn't be nearer the real one than the gap without."], "caution": "Some of these results are doubtful; see the notes after them.", "structure": {"cell": {"a": 4.49, "c": 36.491}, "sites": [["Mg", "1a", 0, 0, 0], ["Mg", "1a", 0, 0, 0.1911], ["Mg", "1a", 0, 0, 0.3821], ["Mg", "1a", 0, 0, 0.5881], ["Mg", "1a", 0, 0, 0.794], ["Mg", "1b", "1/3", "2/3", 0.0878], ["Mg", "1b", "1/3", "2/3", 0.2788], ["Mg", "1b", "1/3", "2/3", 0.4851], ["Mg", "1b", "1/3", "2/3", 0.691], ["Mg", "1b", "1/3", "2/3", 0.897], ["Te", "1a", 0, 0, 0.1145], ["Te", "1a", 0, 0, 0.3056], ["Te", "1a", 0, 0, 0.5115], ["Te", "1a", 0, 0, 0.7175], ["Te", "1a", 0, 0, 0.9234], ["Te", "1b", "1/3", "2/3", 0.4085], ["Te", "1b", "1/3", "2/3", 0.6145], ["Te", "1b", "1/3", "2/3", 0.8205], ["Se", "1b", "1/3", "2/3", 0.0175], ["Se", "1b", "1/3", "2/3", 0.2086]], "relaxed_in": "r²SCAN+rVV10", "starting_structure": "a calculated one from the Alexandria database"}, "values": {"spontaneous_polarisation_μC_per_cm2": 44.8, "switching_barrier_upper_bound_meV_per_atom": 98.8, "polar_well_depth_upper_bound_meV_per_atom": 76.1, "ideal_switching_field_upper_bound_MV_per_cm": 41.1, "its_components_along_the_axes_μC_per_cm2": {"c": -44.8}, "quanta_between_branches_μC_per_cm2": {"c": 91.8}, "shifts_along_the_polarisation_Å": {"Mg1": 0.67, "Mg2": 0.61, "Mg3": 1.47, "Mg4": 0.91, "Mg5": 0.36, "Mg6": 0.92, "Mg7": 0.16, "Mg8": 0.37, "Mg9": 1.46, "Mg10": 1.67, "Te1": -0.05, "Te2": -0.21, "Te3": 0.02, "Te4": -0.13, "Te5": 0.11, "Te6": -0.17, "Te7": -0.05, "Te8": 0.06, "Se1": 0.24, "Se2": -0.24}, "reference_band_gap_eV": 1.55, "reference_energy_above_the_crystal_meV_per_atom": 76.1, "reference_structure": {"space_group": "P-6m2", "cell": {"a": 4.701, "c": 32.285}, "sites": [["Mg", "1a", 0, 0, 0], ["Mg", "1d", "1/3", "2/3", 0.5], ["Mg", "2g", 0, 0, 0.1907], ["Mg", "2g", 0, 0, 0.4053], ["Mg", "2h", "1/3", "2/3", 0.1178], ["Mg", "2h", "1/3", "2/3", 0.3297], ["Te", "1b", 0, 0, 0.5], ["Te", "1c", "1/3", "2/3", 0], ["Te", "2g", 0, 0, 0.1009], ["Te", "2g", 0, 0, 0.3133], ["Te", "2h", "1/3", "2/3", 0.2091], ["Se", "2h", "1/3", "2/3", 0.4112]]}}, "ground_state": {"method": "r²SCAN+rVV10", "program": "dft", "energy_above_hull_meV_per_atom": 19, "magnetic_order": "none"}, "notes_on_the_results": {"notes": ["The path has a hump, 54% of the way from the crystal to the reference. It may be far smaller or absent on a better path, and another route could be easier. Without the hump, the barrier would be the reference's own height.", "The path has a gap at every point that was calculated.", "The search went on to far references, which take a large shear, or a shift of over 1.2 Å for some atom or 0.56 Å as a root mean square. Their paths' values are printed only for comparison, since a real crystal may well not switch by so long a route.", "A far one, in space group P4/mmm, lies 35.5 meV per atom above the crystal. Its unrelaxed path's barrier is 136 meV per atom, and it carries 44.8 μC/cm²."]}, "run_times": {"this_property": ["r²SCAN+rVV10 relaxation, 5 runs (20 atoms): from 10 s (25 k-points, 2 steps) to 27 s (128 k-points, 2 steps) on 16 vCPUs (AMD EPYC), summing to 96 s.", "r²SCAN+rVV10 single point with band energies, 3 runs (20 atoms): from 7 s (32 k-points, bands at 21 k-points) to 20 s (25 k-points, bands at 30 k-points) on 16 vCPUs (AMD EPYC), summing to 44 s.", "r²SCAN+rVV10 single point with band energies (20 atoms, 25 k-points, bands at 3 k-points): 26 s on 4 vCPUs (AMD EPYC).", "r²SCAN+rVV10 single point with Berry-phase polarisation, 2 runs (20 atoms, 72 k-points): 2.6 to 3.7 min each on 4 vCPUs (AMD EPYC).", "r²SCAN+rVV10 single point with Berry-phase polarisation, 15 runs (20 atoms, 72 k-points): 77 s to 2.3 min each on 16 vCPUs (AMD EPYC), summing to 25 min.", "The learned potential PET-OMat, screening of polarisation-switching paths (20 atoms, 3 paths): 37 s on 4 vCPUs (AMD EPYC).", "r²SCAN+rVV10 single point (20 atoms, 98 k-points): 10 s on 16 vCPUs (AMD EPYC).", "Together these used 7.9 vCPU-hours."]}}